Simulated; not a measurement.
{"formula": "Ti2Pt9Sb", "space_group": "P4/mmm", "property": "Mössbauer parameters", "of": {"nucleus": "121Sb"}, "method": {"name": "r²SCAN", "program": "dft", "known_error": "In our tests its isomer shifts missed 16 measured ones by 0.5 mm/s on average, and its quadrupole couplings missed 83 measured ones of various elements, three of them Sb's, by 10% in the median."}, "notes": ["The parameters are for atoms at rest. Velocities are for the γ ray of 37.13 keV. The coupling is eQVzz, for the ground level's tabulated quadrupole moment Q of −543 mb (Stone, IAEA, INDC(NDS)-0833, 2021).", "The isomer shift is against InSb, from the density at the nucleus by a straight line that is fitted to the measured shifts of 16 sites. In our tests that line put InSb itself at +0.47 mm/s, and not at zero. How well it ranks similar crystals hasn't been tested.", "Spin–orbit coupling is left out, which can move the gradients at and beside Pt and Sb. In our tests it moved some heavy elements' by next to nothing, and Bi's in Bi₂Se₃ by over half."], "values": {"sites": {"Sb": {"isomer_shift_mm_per_s": 0.92, "quadrupole_coupling_mm_per_s": -1.54, "Vzz_1e21_V_per_m2": 3.51, "asymmetry": 0, "Vzz_axis": "along c"}}}, "structure": {"cell": {"a": 3.953, "c": 12}, "sites": [["Ti", "2g", 0, 0, 0.337], ["Pt", "1c", 0.5, 0.5, 0], ["Pt", "2e", 0, 0.5, 0.5], ["Pt", "2h", 0.5, 0.5, 0.3386], ["Pt", "4i", 0, 0.5, 0.18], ["Sb", "1a", 0, 0, 0]], "relaxed_in": "r²SCAN", "starting_structure": "a calculated one from the Alexandria database"}, "ground_state": {"method": "r²SCAN", "program": "dft", "energy_above_hull_meV_per_atom": 52, "magnetic_order": "none"}, "notes_on_the_results": {"notes": ["By Löwdin's projections, Sb's valence shell holds 1.67 s and 3.26 p electrons, of which the p orbital along the axis of Vzz holds 1.10 electrons, and the two across it 1.08 each on average. These counts move charge from anions to cations, so they compare only between sites with like neighbours, and to about 0.03 electron. In our tests an imbalance of under 0.2 electron followed the gradient poorly. In a few test crystals an s electron was worth about −19 mm/s of shift, and a p electron +1."]}, "run_times": {"this_property": ["r²SCAN single point with electric field gradients (12 atoms, 1,014 k-points): 17 s on 16 vCPUs (Intel Xeon).", "r²SCAN single point with electric field gradients (12 atoms, 486 k-points): 49 s on 4 vCPUs (Intel Xeon).", "r²SCAN single point (12 atoms, 486 k-points): 59 s on 4 vCPUs (Intel Xeon).", "Together these used 12 vCPU-minutes."]}}